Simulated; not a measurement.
{"formula": "MgMn2GaO6", "space_group": "P1", "property": "magnetic ground state among collinear orders", "method": {"name": "r²SCAN+U (U = 1.7 eV on Mn)", "program": "dft", "known_error": "On oxides and halides with a U in our tests, it told rightly whether a magnet has a net moment or is an antiferromagnet in 158 of 184, missed measured ordered moments by 0.3 μB on average, and gave an order to 10 of 11 that really have none. Its competing phases and elements may have used one too. Put on one zero, their energies agreed within 0.13 meV per atom in nine of ten, but about one magnetic run in fifty ended in another state."}, "notes": ["The moments are spins alone, and a site's is that within a sphere whose radius is about 0.4 of its atom's shortest bond.", "A label such as Mn1 counts that element's sites, in the structure's order."], "caution": "Some of these results are doubtful; see the notes after them.", "values": {"magnetic_order": "ferromagnetic", "kind_of_order_is_decided_in_this_method": false, "net_moment_μB_per_formula_unit": 7.0, "magnetisation_T": 0.83, "site_moments_μB": {"Mn1": 2.76, "Mn2": 3.33, "O3": -0.04, "O4": -0.03, "O5": -0.05, "O6": -0.05}, "list_of_orders": [{"order": "parallel spins", "energy_meV_per_magnetic_atom": 0}, {"order": "spins opposed in none of the Mn1–Mn2 pairs at 3.57 Å, none at 3.64 Å, all at 3.74 Å and all of the Mn1–Mn1 pairs at 5.01 Å", "energy_meV_per_magnetic_atom": 12.7}, {"order": "spins opposed in half of the Mn1–Mn2 pairs at 3.57 Å, half at 3.64 Å, all at 3.74 Å and all of the Mn1–Mn1 pairs at 5.01 Å", "energy_meV_per_magnetic_atom": 16.5}, {"order": "spins opposed in none of the Mn1–Mn2 pairs at 3.57 Å, all at 3.64 Å, none at 3.74 Å and none of the Mn1–Mn1 pairs at 5.01 Å", "energy_meV_per_magnetic_atom": 25}]}, "structure": {"cell": {"a": 4.923, "b": 5.014, "c": 5.272, "alpha": 63.24, "beta": 89.88, "gamma": 61.14}, "sites": [["Mg", "1a", 0, 0, 0], ["Mn", "1a", 0.2094, 0.579, 0.617], ["Mn", "1a", 0.7154, 0.5667, 0.1311], ["Ga", "1a", 0.5073, 0.9841, 0.5192], ["O", "1a", 0.1256, 0.0507, 0.3478], ["O", "1a", 0.3115, 0.1129, 0.8124], ["O", "1a", 0.43, 0.4586, 0.34], ["O", "1a", 0.5849, 0.4854, 0.8321], ["O", "1a", 0.8154, 0.7589, 0.3386], ["O", "1a", 0.9238, 0.7484, 0.8286]], "relaxed_in": "r²SCAN+U (U = 1.7 eV on Mn)", "starting_structure": "a calculated one from the Alexandria database"}, "ground_state": {"method": "r²SCAN+U", "program": "dft", "energy_above_hull_meV_per_atom": 44}, "notes_on_the_results": {"notes": ["By their coarse meshes of k-points, the list's energies can be several meV off.", "The pairs that O bridges at over 140° are Mn–O–Mn at 3.64 Å (140°) and 3.84 Å (141°).", "This is the lowest state found from 16 collinear starts. The list's distances and energies, per Mn, are from rougher runs with fewer k-points, on the structure relaxed from parallel spins. With the two compared states relaxed and with the full k-points, the best other state lies 5.9 meV per Mn higher. The gap depends on the magnetic order: on the k-points of the final runs in r²SCAN+U, an order with opposed spins at +5.9 meV per Mn has a gap of about 0.5 eV, where the given order has none. The list leaves out further states, from +19.1 up.", "The electrons with a U may settle in several states, and this is the lowest that a search found in this cell.", "It is a half-metal, with its gap in the minority spin.", "The crystal comes out as a metal with its U, which suits insulators: a U favours moments, and an order of charges or orbitals that would open a gap can be missed."]}}